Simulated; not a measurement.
{"formula": "Ti5Ge4", "space_group": "Pnma", "property": "surface energy and work function", "of": {"face": "(1 0 0)", "termination": "2 Ti, with Ge at 0.22 Å beneath it as cut"}, "method": {"name": "r²SCAN on a slab", "program": "dft", "known_error": "In our r²SCAN tests, work functions were 0.2 eV too low on average and up to 0.7 (37 faces of 16 crystals), and five elements' mean surface energies within 21% of measurement; compounds' are untested."}, "notes": ["The surface stress is rough: in our test on one face of a metal, it went from 0.8 to 1.9 N/m with the mesh and the thickness.", "The cut parts a slightly buckled plane of atoms, and a face that ends in the whole plane can have very different values.", "The cut breaks 27.8 Ti–Ge (2.55 to 2.92 Å), 16.2 Ti–Ti (2.89 to 3.46 Å) and 2.3 Ge–Ge (2.81 Å) bonds per nm², for the two new faces together.", "The slab is bare and stoichiometric. A learned potential (PET-OMat) chose its cut and starting positions, from which r²SCAN relaxed it. A reconstruction may have been missed, and no other thickness was tried."], "values": {"surface_energy_J_per_m2": 1.94, "work_function_eV": 3.64, "tensile_surface_stress_averaged_over_directions_N_per_m": 0.8, "outer_atoms_move_out_from_slab_middle_A": {"Ti": -0.4}}, "structure": {"cell": {"a": 6.651, "b": 12.793, "c": 6.757}, "sites": [["Ti", "4c", 0.1746, 0.25, 0.0033], ["Ti", "8d", 0.0142, 0.094, 0.6783], ["Ti", "8d", 0.1484, 0.6256, 0.8338], ["Ge", "4c", 0.0476, 0.25, 0.3887], ["Ge", "4c", 0.3182, 0.25, 0.6511], ["Ge", "8d", 0.1936, 0.0396, 0.037]], "relaxed_in": "r²SCAN", "starting_structure": "a calculated one from the Materials Project", "slab": {"atoms": 72, "thickness_A": 13.3, "surface_cell": {"a": 6.76, "b": 12.79, "gamma": 90.0}}}, "ground_state": {"method": "r²SCAN", "program": "dft", "energy_above_hull_meV_per_atom": 0, "magnetic_order": "none"}, "notes_on_the_results": {"notes": ["Another cut of this face gives 1.92 J/m²."]}, "run_times": {"this_property": ["The learned potential PET-OMat, first guess at the structure, which DFT may not use (36 atoms): 14 s on 4 vCPUs (AMD EPYC).", "The learned potential PET-OMat, screening and relaxations of candidate slabs, 4 runs (at most 112 atoms): from 44 s (1 face) to 5.4 min (12 faces) on 16 vCPUs, summing to 8.6 min.", "r²SCAN relaxation in a fixed cell, 5 runs (cell with vacuum): from 52 s (36 atoms, 36 k-points, 6 steps) to 3.7 min (72 atoms, 18 k-points, 7 steps) on 16 vCPUs (AMD EPYC), summing to 11 min.", "r²SCAN single point, 8 runs: from 39 s (36 atoms, 72 k-points, cell with vacuum) to 3.5 min (72 atoms, 45 k-points, cell with vacuum) on 16 vCPUs (AMD EPYC), summing to 14 min.", "Together these used 8.8 vCPU-hours.", "These runs were for 5 cuts of its faces together."]}}